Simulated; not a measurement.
{"formula": "MgZnSn2As4", "space_group": "I-4", "property": "Bader charges", "method": {"name": "r²SCAN+rVV10, with Bader's analysis of the density", "program": "our DFT code", "known_error": "In our tests on over 100 crystals, our DFT code's and VASP's mean charges of an element differed by 0.01 e in the median, and by about 0.3 e at most, in perchlorates, where our DFT code's match a calculation with all the electrons."}, "notes": ["A Bader charge is not an oxidation state: in a salt it's usually smaller, and in an alloy it also counts how the atoms share the space.", "Our own script averages the atoms' charges, and gives any maximum of the density on a bond between two like atoms of a non-metal or metalloid to those atoms.", "The values leave out spin–orbit coupling."], "caution": "The crystal's structure or ground state is in some doubt; see the notes after the results.", "values": {"mean_charges_e": {"Mg": 1.59, "Zn": 0.59, "Sn": 0.83, "As": -0.96}, "mean_basin_volumes_Å3": {"Mg": 7.1, "Zn": 16.3, "Sn": 24.8, "As": 34.0}}, "structure": {"cell": {"a": 5.942, "c": 11.85}, "sites": [["Mg", "2a", 0, 0, 0], ["Zn", "2c", 0, 0.5, 0.25], ["Sn", "2b", 0, 0, 0.5], ["Sn", "2d", 0, 0.5, 0.75], ["As", "8g", 0.2375, 0.2592, 0.1288]], "relaxed_in": "r²SCAN+rVV10", "starting_structure": "a calculated one from the Open Quantum Materials Database"}, "ground_state": {"method": "r²SCAN+rVV10", "program": "our DFT code", "energy_above_hull_meV_per_atom": 8, "magnetic_order": "none"}, "notes_on_the_results": {"notes": ["The remaining notes are on the crystal's structure and ground state.", "At its size, the gap in r²SCAN+rVV10 is typically 20 to 40% too narrow, by our tests, and can be under half the real one."]}, "run_times": {"this_property": ["Our DFT code, r²SCAN+rVV10 single point with Bader charges (8 atoms, 200 k-points): 17 s on 4 vCPUs (AMD EPYC)."]}}